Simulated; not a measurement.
{"formula": "AgScSnTe3", "space_group": "P2_1/m", "property": "orbital make-up of the electronic states", "method": {"name": "r²SCAN+rVV10, with Löwdin's projections of the states", "program": "our DFT code", "known_error": "In our tests on 61 crystals, our DFT code and VASP agreed within 0.05 eV on a centre and 1 point on a share nine times in ten, but another choice of orbitals often changes a share by 10 to 60% of itself, and typically moves a centre by 0.1 eV, or by 0.3 for an early metal's d and 0.7 for a metal's p."}, "notes": ["Our DFT code projects the states on free atoms' orbitals, made orthogonal by Löwdin's method, and our own script averages over energy, so counts and shares are approximate.", "A shell's centre is the mean energy of the middle 80% of its filled states, over all its element's atoms, and its marks are the means around their 10% and 90% points. Its count includes its share of the bonds, so a formally empty shell has one too.", "Energies are from the valence-band top, and states are counted down to −12 eV, or −17 for Sc 3d, Sn 5s, Sn 5p, Te 5s and Te 5p. A shell may have gaps between its marks, so its centre is a mean and needn't be a level. Weight in a distant band can pull a mark far out, and the centre too.", "The shares of the highest filled and the lowest empty state are means over any states that are degenerate with them. Those within 0.3 eV can differ, since a flatter band nearby can outweigh that state.", "The rest of the states lies in shells that aren't named, such as most elements' outer s, or in no orbital, as between the atoms. Most metals' empty p shells aren't projected on, so their neighbours' counts and shares take in part of that weight.", "The d shell of Sc is wide enough to take in part of the neighbours' states, so its weight in the filled states can be too high.", "These states are calculated without spin–orbit coupling, which would split Sn 5p and Te 5p.", "The remaining notes are on the crystal's structure and ground state.", "r²SCAN+rVV10 puts Cu's and Ag's filled d levels too high, so such a compound's gap is typically 0.6 to 1.1 eV too narrow, and can close.", "With spin–orbit coupling a gap in r²SCAN+rVV10 is usually too narrow, so it needn't be nearer the real one than the gap without."], "structure": {"cell": {"a": 8.462, "b": 4.213, "c": 9.725, "beta": 104.8}, "sites": [["Ag", "2e", 0.0829, 0.25, 0.0854], ["Sc", "2e", 0.6811, 0.25, 0.6724], ["Sn", "2e", 0.2055, 0.25, 0.7554], ["Te", "2e", 0.0932, 0.25, 0.3714], ["Te", "2e", 0.5694, 0.25, 0.3566], ["Te", "2e", 0.7211, 0.25, 0.9815]], "relaxed_in": "r²SCAN+rVV10", "starting_structure": "a calculated one from the Alexandria database"}, "values": {"filled_shells": {"Ag 4d": {"electrons_per_atom": 9.9, "centre_eV": -4.64, "lower_mark_eV": -5.4, "upper_mark_eV": -3.0}, "Sc 3d": {"electrons_per_atom": 1.7, "centre_eV": -2.3, "lower_mark_eV": null, "upper_mark_eV": -0.9}, "Sn 5s": {"electrons_per_atom": 1.9, "centre_eV": -6.25, "lower_mark_eV": -8.7, "upper_mark_eV": -1.4}, "Sn 5p": {"electrons_per_atom": 1.8, "centre_eV": null, "lower_mark_eV": null, "upper_mark_eV": -1.6}, "Te 5s": {"electrons_per_atom": 1.8, "centre_eV": -11.21, "lower_mark_eV": -11.8, "upper_mark_eV": -8.1}, "Te 5p": {"electrons_per_atom": 4.6, "centre_eV": -2.58, "lower_mark_eV": -5.2, "upper_mark_eV": -0.8}}, "shares_within_0.3_eV_of_the_valence_band_top_percent": {"Te 5p": 73, "Sn 5s": 9, "Sc 3d": 8, "Ag 4d": 5, "Sn 5p": 2, "Te 5s": 1, "the rest": 3}, "shares_within_0.3_eV_of_the_conduction_band_bottom_percent": {"Sc 3d": 45, "Sn 5p": 32, "Te 5p": 10, "Te 5s": 2, "Ag 4d": 1, "the rest": 11}, "shares_of_the_highest_filled_state_percent": {"Te 5p": 74, "Sn 5s": 12, "Sc 3d": 5, "Ag 4d": 5, "Sn 5p": 2, "the rest": 3}, "shares_of_the_lowest_empty_state_percent": {"Sn 5p": 40, "Sc 3d": 37, "Te 5p": 9, "Ag 4d": 2, "the rest": 12}}, "ground_state": {"method": "r²SCAN+rVV10", "program": "our DFT code", "energy_above_hull_meV_per_atom": 51, "magnetic_order": "none"}, "notes_on_the_results": {"notes": ["Part of Sn 5p lies far down, among the s bands, which pull its lower mark down to −10.6 eV, and can pull its centre too, which comes out at −4.05 eV, so neither is given as a value.", "Part of Sc 3d lies far down, among the s bands, which pull its lower mark down to −7.1 eV, so that isn't given as a value."]}, "run_times": {"this_property": ["Our DFT code, r²SCAN+rVV10 single point with density of states (12 atoms, 84 k-points, 546-point k-mesh for the density of states): 37 s on 16 vCPUs (AMD EPYC)."]}}